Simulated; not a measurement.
{"property": "hyperfine couplings of a paramagnetic defect, as ESR and ENDOR would see them", "host": "α-Al₂O₃", "formula": "Al2O3", "defect": "Zn on a site of Al next to a vacancy of O", "symbol": "Zn_Al–v_O", "charge": 0, "spin_S": "1/2", "method": "Every coupling is calculated by DFT, and not measured, in the plane-wave PAW program VASP 6.6.1 (a patched build), with the tensors as in Szász, Hornos, Marsman and Gali (Phys. Rev. B 88, 075202). Each is under its method's name: the screened hybrid HSE06; DD-PBE0, an unscreened hybrid with a share of 1/ε∞ = 0.322 of exact exchange (with ε∞ from r²SCAN in our DFT code); the meta-GGA r²SCAN; or the GGA PBEsol. With less exact exchange a trapped carrier tends to spread further. The cell has 190 sites, on r²SCAN's lattice from our DFT code, with the Γ point alone, a cutoff of 400 eV and the PAW files Al_GW, O and Zn_GW. The starting structure and the spin came from an earlier search over sites, shapes and spins, in r²SCAN and HSE06 in our DFT code. HSE06 relaxed it at that spin, aiming at forces under 0.05 eV/Å. Each method was then made self-consistent at that one structure and spin, from HSE06's orbitals. The contact term includes VASP's perturbative term for the core's polarisation at O, which VASP finds with a GGA's potential in every method. It leaves out the frozen core's polarisation at Al and Zn. The calculation is scalar-relativistic, with no spin–orbit coupling, and so has no g shift and no orbital term. It has no vibrations either. Nuclear spins, moments and abundances are from EasySpin's table, after Stone (IAEA INDC(NDS)-0658 and 0650). For Zn the quadrupole moment is from Stone's later table (INDC(NDS)-0833).", "lab_check": "For nuclei other than transition-metal guests' own, the method passed its check against 73 measured couplings of 45 centres: HSE06's median error in a coupling's size was 7%, with 65 within 30%. DD-PBE0's was 7%, r²SCAN's 10% and PBEsol's 19%. HSE06's median error in 16 measured quadrupole couplings' sizes was 8%, and 58 of 71 centres had the point group of their source's model. Signs weren't checked, and many of the measured values were read from abstracts or from others' tables. Another 8 measured centres have no finished calculation.", "known_error": "In tests in HSE06 on a few centres, the largest coupling of the atom with the most spin changed by up to 7% in a cell twice as large (5 centres, in SiC, AlN, Si₃N₄ and HfO₂), by up to 3% with a higher cutoff and finer grids (9 centres), and by under 1% when relaxed further (10). In the first two of those tests, weaker couplings changed by up to 11% and 6%. All of those were at the Γ point. For five more centres in smaller cells of InGaZnO₄, In₂O₃ and ZnO, three of them at a mean-value point, the higher cutoff and finer grids changed none by over 4%. In narrower gaps the spin reaches further, and the errors are larger: for Se⁺ in Si, in PBEsol, 512 sites on a mesh changed the nearest Si's coupling by about 20%, and a weaker one by over a factor of two. Each PAW file was tested on a few small radicals or free ions, against all-electron X2C in PySCF in the same functional, with the coupling's operator by our own code. Each isotope below has VASP's error in a for the worst test with s-like spin, and for the worst with pure p or d spin, whose a comes from polarisation alone, where there was such a test. Those errors are percentages of the all-electron HSE06 value, and a positive one lies on the side away from zero. With p or d spin, much of r²SCAN's and PBEsol's difference from HSE06 in a is this error in the core's treatment, so b and the atoms' spins compare the functionals more fairly. The field gradients weren't tested in that way. Quadrupole couplings of B, Zn, Ga, Ge and In may be somewhat off. Searching 61 defects again, with three times the random moves, found a lower state at 7 of their 183 stable charges (4%).", "definitions": "Couplings are for H = S·A·I, with the state's whole spin S, and include the sign of the isotope's magnetic moment. The isotropic part a is the contact term. The axial part b is half of the dipolar principal value of largest size, so an axial tensor has a + 2b along its axis and a − b across it. At g = 2, 28.0 MHz splits a line by 1 mT. Vzz is the electric field gradient's principal value of largest size, and η is |Vxx − Vyy|/|Vzz|. In the methods other than HSE06, b and Vzz are from the principal values whose axes lie nearest to HSE06's. An atom's spin is the net spin, in electrons, of all the space that is nearer to it than to any other atom, so a vacancy's is shared among its neighbours. The parts by angular momentum are those within its PAW sphere, which misses much of a diffuse orbital and can take in some of a neighbour's. Places are in Å from the defect's middle. They and the axes are in the Cartesian frame of the primitive cell below. A small v is a vacancy.", "notes": ["The quadrupole coupling of Al may be somewhat too small, through its PAW file."], "structure_in_HSE06": {"in_words": "One Zn lies on a 6-fold site of Al, with 5 O at 1.96 to 2.33 Å. A 4-fold site of O is empty, 1.61 Å from the Zn.", "atoms_as_element_x_y_z_spin": ["Zn -0.74 -0.05 0.31 0.27", "O -1.89 1.40 -0.34 0.02", "O -1.67 -1.66 -0.35 0.02", "Al 1.50 -1.53 -1.22 0.20", "Al 1.51 1.38 -1.68 0.10", "Al 1.50 1.40 1.12 0.08", "O -0.15 -1.37 1.90 0.03", "O -0.11 1.25 1.92 0.03", "O -2.41 -0.05 1.93 0.00", "O 2.87 1.29 -0.31 0.04", "O 0.74 2.53 -0.30 0.04", "O 2.18 -0.17 -2.44 0.03"]}, "spin_on_all_atoms_by_element": {"HSE06": {"Al": 0.4, "O": 0.33, "Zn": 0.27}, "DD-PBE0": {"Al": 0.4, "O": 0.33, "Zn": 0.27}, "r²SCAN": {"Al": 0.39, "O": 0.34, "Zn": 0.27}, "PBEsol": {"Al": 0.38, "O": 0.36, "Zn": 0.26}}, "isotopes": {"⁶⁷Zn": {"I": "5/2", "γ/2π_MHz/T": 2.669, "Q_barn": 0.122, "natural_abundance_percent": 4.1, "tests_on_radicals": {"with s-like spin": {"all_electron_a_in_HSE06_MHz": 577, "VASP's_error_percent": {"HSE06": -2, "r²SCAN": -1, "PBEsol": 0}}, "VASP's_error_in_b_in_HSE06_percent": 3}}, "²⁷Al": {"I": "5/2", "γ/2π_MHz/T": 11.103, "Q_barn": 0.1466, "natural_abundance_percent": 100.0, "tests_on_radicals": {"with s-like spin": {"all_electron_a_in_HSE06_MHz": 640, "VASP's_error_percent": {"HSE06": -1, "r²SCAN": -5, "PBEsol": 0}}, "with pure p spin": {"all_electron_a_in_HSE06_MHz": -118, "VASP's_error_percent": {"HSE06": 4, "r²SCAN": 11, "PBEsol": -4}}, "VASP's_error_in_b_in_HSE06_percent": 0}}, "¹⁷O": {"I": "5/2", "γ/2π_MHz/T": -5.774, "Q_barn": -0.0256, "natural_abundance_percent": 0.038, "tests_on_radicals": {"with s-like spin": {"all_electron_a_in_HSE06_MHz": -275, "VASP's_error_percent": {"HSE06": 3, "r²SCAN": 15, "PBEsol": 6}}, "with pure p spin": {"all_electron_a_in_HSE06_MHz": -58.8, "VASP's_error_percent": {"HSE06": 5, "r²SCAN": 69, "PBEsol": 19}}, "VASP's_error_in_b_in_HSE06_percent": 2}}}, "about_the_shells": "No symmetry was imposed on the runs. The approximate point group has those of the crystal's operations that keep the nearby atoms within 0.07 Å (0.2 Å in a flexible network, if its bonds match), and the main spins and their couplings within 15%, in HSE06 or on a mesh if one was run. Spins and tensors are averaged over it, since the supercell and its k-point often have less symmetry than the defect. Where they split like nuclei by more than that, the group found is too low. A shell is the nuclei of one element that lie about as far from the defect's middle and whose principal values match within about 5% of the largest, by symmetry or by chance. Its values are their mean, and its place, neighbours and axis are those of one of them. Only the defect's own atoms, those with the most spin and the most strongly coupled are given, and none that lies nearly as close to the defect's image in the next cell. The values are for one frozen structure, whose spin can be gathered on fewer atoms than ESR finds. A real centre that hops or tunnels between like distortions shows their average, and one on another of the host's sites may differ.", "approximate_point_group": "C1", "shells": [{"nucleus": "⁶⁷Zn", "count": 1, "role": "the defect's own and the one with the most spin in HSE06", "place_Å": "-0.74 -0.05 0.31", "neighbours": "4 O at 1.96 to 2.17 Å", "spin_on_each_atom": {"HSE06": 0.271, "DD-PBE0": 0.274, "r²SCAN": 0.269, "PBEsol": 0.257}, "spin_in_its_sphere_in_HSE06": {"s": 0.051, "p": 0.055, "d": 0.012}, "isotropic_a_MHz": {"HSE06": 218, "DD-PBE0": 217, "r²SCAN": 224, "PBEsol": 223}, "axial_b_MHz": {"HSE06": 11.2, "DD-PBE0": 11.2, "r²SCAN": 11.7, "PBEsol": 11.3}, "principal_values_in_HSE06_MHz": [240, 207, 207], "axis_of_b_in_HSE06": "0.90 0.04 -0.44", "quadrupole_coupling_eQVzz/h_MHz": {"HSE06": 20.5, "DD-PBE0": 20.3, "r²SCAN": 20.8, "PBEsol": 21.5}, "η_in_HSE06": 0.37}, {"nucleus": "²⁷Al", "count": 1, "place_Å": "1.50 -1.53 -1.22", "from_the_nearest_atom_with_the_most_spin_Å": 3.09, "neighbours": "5 O at 1.83 to 1.95 Å", "spin_on_each_atom": {"HSE06": 0.196, "DD-PBE0": 0.197, "r²SCAN": 0.19, "PBEsol": 0.183}, "spin_in_its_sphere_in_HSE06": {"s": 0.015, "p": 0.028, "d": 0.011}, "isotropic_a_MHz": {"HSE06": 135, "DD-PBE0": 132, "r²SCAN": 137, "PBEsol": 142}, "axial_b_MHz": {"HSE06": 12.9, "DD-PBE0": 12.9, "r²SCAN": 12.6, "PBEsol": 12.3}, "principal_values_in_HSE06_MHz": [160, 122, 122], "axis_of_b_in_HSE06": "-0.39 0.76 0.51", "quadrupole_coupling_eQVzz/h_MHz": {"HSE06": 7.03, "DD-PBE0": 7.1, "r²SCAN": 6.52, "PBEsol": 6.87}, "η_in_HSE06": 0.3}, {"nucleus": "²⁷Al", "count": 1, "place_Å": "1.51 1.38 -1.68", "from_the_nearest_atom_with_the_most_spin_Å": 3.33, "neighbours": "5 O at 1.80 to 1.96 Å", "spin_on_each_atom": {"HSE06": 0.105, "DD-PBE0": 0.105, "r²SCAN": 0.101, "PBEsol": 0.099}, "spin_in_its_sphere_in_HSE06": {"s": 0.004, "p": 0.01, "d": 0.008}, "isotropic_a_MHz": {"HSE06": 30.9, "DD-PBE0": 29.5, "r²SCAN": 30.5, "PBEsol": 39.3}, "axial_b_MHz": {"HSE06": 5.99, "DD-PBE0": 5.98, "r²SCAN": 5.77, "PBEsol": 5.89}, "principal_values_in_HSE06_MHz": [42.9, 25.0, 24.9], "axis_of_b_in_HSE06": "0.44 0.67 -0.60", "quadrupole_coupling_eQVzz/h_MHz": {"HSE06": 5.01, "DD-PBE0": 5.06, "r²SCAN": 4.69, "PBEsol": 4.84}, "η_in_HSE06": 0.34}, {"nucleus": "¹⁷O", "count": 1, "place_Å": "2.18 -0.17 -2.44", "from_the_nearest_atom_with_the_most_spin_Å": 4.01, "neighbours": "4 Al at 1.85 to 2.01 Å", "spin_on_each_atom": {"HSE06": 0.031, "DD-PBE0": 0.031, "r²SCAN": 0.031, "PBEsol": 0.03}, "spin_in_its_sphere_in_HSE06": {"s": 0.003, "p": 0.02}, "isotropic_a_MHz": {"HSE06": -27.0, "DD-PBE0": -27.3, "r²SCAN": -28.6, "PBEsol": -25.3}, "core's_part_of_a_in_HSE06_MHz": 3.12, "axial_b_MHz": {"HSE06": -4.56, "DD-PBE0": -4.61, "r²SCAN": -4.88, "PBEsol": -4.29}, "principal_values_in_HSE06_MHz": [-36.1, -22.5, -22.4], "axis_of_b_in_HSE06": "-0.50 0.02 0.87", "quadrupole_coupling_eQVzz/h_MHz": {"HSE06": 2.93, "DD-PBE0": 2.94, "r²SCAN": 2.85, "PBEsol": 2.77}, "η_in_HSE06": 0.66}, {"nucleus": "¹⁷O", "count": 1, "place_Å": "-0.11 1.25 1.92", "from_the_nearest_atom_with_the_most_spin_Å": 2.17, "neighbours": "3 Al at 1.80 to 1.94 Å and 1 Zn at 2.17 Å", "spin_on_each_atom": {"HSE06": 0.031, "DD-PBE0": 0.03, "r²SCAN": 0.033, "PBEsol": 0.035}, "spin_in_its_sphere_in_HSE06": {"s": 0.003, "p": 0.024}, "isotropic_a_MHz": {"HSE06": -23.6, "DD-PBE0": -23.9, "r²SCAN": -25.3, "PBEsol": -22.7}, "core's_part_of_a_in_HSE06_MHz": 3.76, "axial_b_MHz": {"HSE06": -5.13, "DD-PBE0": -5.07, "r²SCAN": -5.57, "PBEsol": -5.51}, "principal_values_in_HSE06_MHz": [-33.8, -18.4, -18.4], "axis_of_b_in_HSE06": "-0.11 0.43 0.90", "quadrupole_coupling_eQVzz/h_MHz": {"HSE06": 2.75, "DD-PBE0": 2.76, "r²SCAN": 2.61, "PBEsol": 2.53}, "η_in_HSE06": 0.91}, {"nucleus": "¹⁷O", "count": 1, "place_Å": "0.74 2.53 -0.30", "from_the_nearest_atom_with_the_most_spin_Å": 3.04, "neighbours": "4 Al at 1.88 to 1.96 Å", "spin_on_each_atom": {"HSE06": 0.036, "DD-PBE0": 0.036, "r²SCAN": 0.037, "PBEsol": 0.037}, "spin_in_its_sphere_in_HSE06": {"s": 0.003, "p": 0.022}, "isotropic_a_MHz": {"HSE06": -23.8, "DD-PBE0": -24.3, "r²SCAN": -25.6, "PBEsol": -22.0}, "core's_part_of_a_in_HSE06_MHz": 3.44, "axial_b_MHz": {"HSE06": -4.86, "DD-PBE0": -4.9, "r²SCAN": -5.24, "PBEsol": -4.7}, "principal_values_in_HSE06_MHz": [-33.5, -19.0, -18.9], "axis_of_b_in_HSE06": "0.02 1.00 -0.07", "quadrupole_coupling_eQVzz/h_MHz": {"HSE06": 2.72, "DD-PBE0": 2.73, "r²SCAN": 2.65, "PBEsol": 2.57}, "η_in_HSE06": 0.35}, {"nucleus": "²⁷Al", "count": 1, "place_Å": "1.50 1.40 1.12", "from_the_nearest_atom_with_the_most_spin_Å": 2.79, "neighbours": "5 O at 1.79 to 1.98 Å", "spin_on_each_atom": {"HSE06": 0.082, "DD-PBE0": 0.083, "r²SCAN": 0.079, "PBEsol": 0.079}, "spin_in_its_sphere_in_HSE06": {"s": 0.003, "p": 0.008, "d": 0.006}, "isotropic_a_MHz": {"HSE06": 22.7, "DD-PBE0": 21.5, "r²SCAN": 21.9, "PBEsol": 30.4}, "axial_b_MHz": {"HSE06": 4.96, "DD-PBE0": 4.96, "r²SCAN": 4.76, "PBEsol": 4.88}, "principal_values_in_HSE06_MHz": [32.7, 17.8, 17.7], "axis_of_b_in_HSE06": "0.34 0.71 0.62", "quadrupole_coupling_eQVzz/h_MHz": {"HSE06": 6.05, "DD-PBE0": 6.14, "r²SCAN": 5.66, "PBEsol": 5.74}, "η_in_HSE06": 0.37}, {"nucleus": "¹⁷O", "count": 1, "place_Å": "2.87 1.29 -0.31", "from_the_nearest_atom_with_the_most_spin_Å": 3.9, "neighbours": "4 Al at 1.87 to 1.98 Å", "spin_on_each_atom": {"HSE06": 0.038, "DD-PBE0": 0.038, "r²SCAN": 0.038, "PBEsol": 0.038}, "spin_in_its_sphere_in_HSE06": {"s": 0.003, "p": 0.02}, "isotropic_a_MHz": {"HSE06": -23.1, "DD-PBE0": -23.4, "r²SCAN": -24.9, "PBEsol": -21.7}, "core's_part_of_a_in_HSE06_MHz": 3.2, "axial_b_MHz": {"HSE06": -4.57, "DD-PBE0": -4.62, "r²SCAN": -4.98, "PBEsol": -4.37}, "principal_values_in_HSE06_MHz": [-32.2, -18.5, -18.5], "axis_of_b_in_HSE06": "0.86 0.50 0.07", "quadrupole_coupling_eQVzz/h_MHz": {"HSE06": 2.61, "DD-PBE0": 2.62, "r²SCAN": 2.54, "PBEsol": 2.46}, "η_in_HSE06": 0.37}], "agreement_between_methods": {"about": "Each is against HSE06. The overlap is 1 − Σ|s − s′|/Σ(|s| + |s′|) over all atoms, and is 1 where their spins are the same. The counts and the mean are over the shells above that have a principal value of 5 MHz or more in HSE06, and the mean is of the changes' sizes, in the principal value whose axis lies nearest to that of HSE06's largest.", "DD-PBE0": {"overlap_of_the_atoms'_spins": 0.99, "shells_with_the_same_sign_of_a": "8 of 8", "same_strongest_shell": true, "mean_change_in_the_largest_principal_value_percent": 2}, "r²SCAN": {"overlap_of_the_atoms'_spins": 0.98, "shells_with_the_same_sign_of_a": "8 of 8", "same_strongest_shell": true, "mean_change_in_the_largest_principal_value_percent": 5}, "PBEsol": {"overlap_of_the_atoms'_spins": 0.96, "shells_with_the_same_sign_of_a": "8 of 8", "same_strongest_shell": true, "mean_change_in_the_largest_principal_value_percent": 8}}, "host_crystal": {"space_group": "R-3c", "primitive_cell_Å": ["-4.7596 0.0000 0.0000", "2.3798 -4.1219 0.0000", "-2.3798 1.3740 4.3321"], "supercell_matrix": [[-2, -3, -1], [0, 2, -1], [3, 0, -1]], "nearest_image_Å": 12.7}, "run_times": ["a rough start in PBEsol or PBEsol+U, an HSE06 relaxation, and the couplings in HSE06 and then in the three other methods, in VASP (189 atoms): 4,461 s on 16 vCPUs (Intel Xeon)."]}